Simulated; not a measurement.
{"film": "amorphous Ga–Zn oxide (Ga:Zn = 2:1)", "defect": "one added H", "series": "Added H atoms in amorphous Ga–Zn oxide (Ga:Zn = 2:1), from site to site", "method": "Plane-wave PAW DFT in our DFT code, at the one k-point (¼, ¼, ¼) and at the film's own fixed lattice. r²SCAN found the structures, with the middle of a smooth cutoff at 330 eV in the searches and then at 540 eV. HSE06, DD-PBE0 and HISS are single points at those structures, at 510 eV. DD-PBE0 has 1/ε∞ = 0.313 of exact exchange, by the film's calculated ε∞, and HISS is a double range-separated hybrid. An even number of electrons was relaxed without spin, and then tested for a lower magnetic state in r²SCAN, but in the hybrids only at saddles with a narrow gap. \"HSE06, relaxed\" is no single point, but has each structure converged again in HSE06. At each charge DFT relaxed starting structures about the site, and for a full shell that stayed there a learned potential proposed more. The lowest form at the site was taken, which needn't be the lowest in the cell. Where hops were searched, it then settled, step by step, into any lower minimum that it reaches with its electrons kept, either over less than 0.2 eV or, if that minimum is no hop away, by a way no higher than its lowest hop. Values are for the settled form unless they say otherwise. H was searched throughout one sphere, of radius 3.5 Å about an O, so its forms lie at different places. At +1 it's a hydroxyl. At −1 it was searched as H⁻ on metal, and separately as a hydroxyl beside two electrons that metals trap within 4.2 Å of the H, and a level takes the lower of those in each method unless it says otherwise. That second search mostly began by drawing two metals together as the O between them made way. It had no learned potential, hops or settling, so how fast its form arises is unknown, and charge 0 wasn't started from it. A hop moves an O or H by over 1.5 Å to another site, or changes what an H is bonded to. It keeps any trapped electrons at every minimum and saddle on its way, and in r²SCAN has a barrier back of at least 0.15 eV. Its barrier is r²SCAN's highest saddle over the start, with no zero-point energy or correction for images. Where it has several, those within 0.1 eV of that one were tested too, and some lower ones, as where its prefactor is large. Its rate adds the waiting time over any of them that lengthens the wait by a quarter or more in some method. An untested one may still be the slowest. A rate is along that one way, and counts no time in any minimum but the start. A hop's end may fall further. A single hop may be undone, so these aren't the activation energies of diffusion. Climbing-image nudged elastic bands (NEBs) ran towards the likeliest neighbouring minima. A saddle was sought at each hump, and any that converged was relaxed down both sides, until saddles, or NEBs with no hump, joined the two ends, or a few rounds had run. The lowest hops found are given, with each sort of end in turn. Rates are from harmonic transition-state theory with quantum modes and no thermal expansion, times Skodje and Truhlar's tunnelling factor for a parabolic barrier. A prefactor is one saddle's rate divided by exp(−barrier/kT), so it includes the zero-point energy, which the barrier leaves out. Every method's rate has r²SCAN's prefactor, in which any other mode within 15 cm⁻¹ of zero counts as 15. The modes are the whole cell's, at the lower cutoff. Structures and charges are r²SCAN's. In, Ga and Zn count as bonded to O within 2.65, 2.35 and 2.5 Å, and to H within 2.45, 2.2 and 2.25. A bond to O is broken or made if it passes that by 0.15 Å on both sides. Coordinates are in Å from the O, the vacant site, the H or the middle of two H.", "film's_making": "The film is modelled by 8 cubic, periodic and stoichiometric cells of 168 atoms, with no surface and no hydrogen of their own. A learned potential cooled each from a melt, at 10 K/ps from 1,900 to 700 K, at no pressure. r²SCAN relaxed the cells to zero pressure, though a cube keeps a shear stress of about 1 GPa, and aged them: it put a vacancy (neutral, and +2) or a proton at each O, or a hydride beside each metal atom, relaxed, undid that and relaxed again, and kept any form that was over 0.04 eV lower with no O–O or metal–metal bond. A wider search can still find lower ones. A sputtered or ALD film isn't made so, and its structure may differ.", "known_errors": "At 34 sites r²SCAN's search was repeated with twice the effort and another seed. Of their 50 lowest barriers, 37 stayed within 0.05 eV. The rest moved by a median of 24%, and three several-fold, mostly as the defect began in another form. At the full cutoff and with opposite finite differences, 12 hops' r²SCAN prefactors moved by 0.08 of a decade (root mean square; 20%), but the harmonic approximation itself wasn't tested. Converged again in cells eight times as large, in r²SCAN at the lower cutoff, 61 barriers moved by 0.10 eV (root mean square; 12% of their mean), and most where the defect rearranges the film widely. Nine more had saddles whose filled level lay over r²SCAN's conduction edge or within 0.3 eV of it, and at least four of those ionised. Even with their electrons kept at the defect, the nine fell by 25% on average (17% in HSE06 at those structures), and two by over 75%. At the same structures, 31 r²SCAN barriers differed in VASP by 0.05 eV (root mean square; 6%). Against the RPA at the same structures, 36 barriers of defects with H were on average 12% lower in r²SCAN, and 7 to 8% in HSE06 and DD-PBE0, while HISS's scattered by 12%. For 24 of bare vacancies, the root mean square difference was 5% in HSE06 and DD-PBE0, 10% in r²SCAN and 14% in HISS. ", "lab_check": "We found no measurement of single hops in a film, or of H⁻'s, so only H⁺'s long-range diffusion was tested. For H⁺ in crystalline In₂O₃, HSE06's diffusivity at 450 °C was 6 times the measured one, within our bar of 30 times, but its activation energy was 44% (0.21 eV) too high, which misses our bar of 25%. In amorphous InGaZnO₄, HSE06's diffusivity (a geometric mean of eight cells) was off from four measured ones by a factor of 12 (from the logarithms' root mean square), within the bar of 30, being about 12 times too low at 100 °C and 19 times too high at 400. Its activation energy was 54% (0.44 eV) over the slope through those four, which misses the bar of 25%, and the other methods' were 46 to 68% over. The search was widened after the first comparison, in which HSE06 had a factor of 14 and 61%. The four are from one study, by way of a later paper's figure, of films rich in H whose ratio we took to be 1:1:1, and don't lie on one line: deuterium's slope up to 200 °C is 0.89 eV, and H's from 300 °C is 1.29. In crystalline ZnO, where we set no bar as measured slopes disagree, HSE06's diffusivity at 300 °C was about 85 times two measured ones, which traps may lower. Models of films' anneals and transistors' drift that were built on like calculations have missed their tests against measurements.", "cell": {"atoms": "Ga48 Zn24 O96", "side_Å": 12.94, "film's_density_g/cm³": 5.08}, "site": "cell 8, site 148, an O that was chosen at random, apart from its cell's others", "charges": [{"charge": "+1", "start": {"hydrogen_is": "a hydroxyl", "hydrogen": [{"nearest_O_Å": 0.987, "next_O_Å": 1.74, "between_those_O_Å": 2.69, "nearest_O's_metals": "Ga at 1.84 Å (4 O), Zn at 1.89 Å (4 O)", "Bader_charge_e": 0.64}]}, "search": "18 relaxations at neighbouring places, 32 NEBs and 28 saddles, after pooling with another search in this cell", "hops": [{"hop": "the proton moves to another O", "saddles_on_the_way": 2, "H_moves_Å": [2.78], "film's_change": {"furthest_move": "Zn by 1.62 Å", "move_over_0.5_Å": "2 Zn", "bonds_broken": "2 Zn–O", "bonds_made": "2 Zn–O"}, "saddle": {"its_unstable_mode_moves_most": "H", "hydrogen": [{"nearest_O_Å": 1.103, "next_O_Å": 1.42, "between_those_O_Å": 2.49, "nearest_O's_metals": "Ga at 1.83 Å (4 O), Zn at 1.86 Å (4 O)", "Bader_charge_e": 0.64}], "atoms_within_3.5_Å_of_the_moving_H_xyz": "H 0.00 0.00 0.00; O -0.90 -0.23 -0.60; O 1.36 0.03 0.41; Zn -0.16 -1.86 -1.08; Ga 1.98 -1.53 1.07; O 0.36 -2.50 1.03; Ga -2.69 -0.42 -0.25; Zn 2.34 1.44 -0.45; O -0.93 2.21 1.79; O 1.08 -1.19 -2.58; O 0.97 2.95 -0.27; O -2.81 -1.24 1.38; Ga -2.13 2.61 0.39; Ga 0.27 2.77 -2.01", "imaginary_wavenumber_cm⁻¹": 342}, "end": {"hydrogen_is": "a hydroxyl", "hydrogen": [{"nearest_O_Å": 0.985, "next_O_Å": 1.9, "between_those_O_Å": 2.85, "nearest_O's_metals": "Ga at 1.85 Å (4 O), Zn at 1.98 Å (4 O)", "Bader_charge_e": 0.63}]}, "end_over_the_start_eV": {"r²SCAN": 0.52, "HSE06": 0.52, "DD-PBE0": 0.54, "HISS": 0.58, "HSE06, relaxed": 0.52}, "barrier_eV": {"r²SCAN": 1.01, "HSE06": 1.06, "DD-PBE0": 1.11, "HISS": 1.23, "HSE06, relaxed": 1.06}, "barrier's_range_across_methods": {"eV": 0.21, "percent_of_their_mean": 19}, "zero-point_change_eV": -0.13, "rates": {"100 °C": {"prefactor_THz": 110.0, "log10_of_the_rate_per_second": {"r²SCAN": 0.4, "HSE06": -0.2, "DD-PBE0": -0.9, "HISS": -2.5, "HSE06, relaxed": -0.3}, "range_in_decades": 2.9, "H's_rate_over_D's": 2.6}, "250 °C": {"prefactor_THz": 43.0, "log10_of_the_rate_per_second": {"r²SCAN": 3.9, "HSE06": 3.5, "DD-PBE0": 2.9, "HISS": 1.8, "HSE06, relaxed": 3.4}, "range_in_decades": 2.0, "H's_rate_over_D's": 2.0}, "400 °C": {"prefactor_THz": 26.0, "log10_of_the_rate_per_second": {"r²SCAN": 5.8, "HSE06": 5.5, "DD-PBE0": 5.1, "HISS": 4.2, "HSE06, relaxed": 5.5}, "range_in_decades": 1.6, "H's_rate_over_D's": 1.7}}}, {"hop": "the proton moves to another O", "saddles_on_the_way": 1, "H_moves_Å": [2.9], "film's_change": {"furthest_move": "O by 0.71 Å", "move_over_0.5_Å": "1 O", "bonds_made": "1 Ga–O and 1 Zn–O"}, "saddle": {"its_unstable_mode_moves_most": "H", "hydrogen": [{"nearest_O_Å": 1.188, "next_O_Å": 1.29, "between_those_O_Å": 2.46, "nearest_O's_metals": "Ga at 1.88 Å (4 O), Ga at 1.97 Å (5 O), Zn at 2.17 Å (4 O)", "Bader_charge_e": 0.62}], "atoms_within_3.5_Å_of_the_moving_H_xyz": "H 0.00 0.00 0.00; O 0.72 0.94 0.03; O -0.75 -1.00 -0.31; Ga 0.32 1.37 -1.85; Zn 0.59 -2.28 -0.10; O -0.83 0.87 2.11; Ga -2.02 1.30 0.67; Ga 0.81 1.65 1.77; O -1.47 1.85 -1.02; O 2.11 -1.38 0.72; Zn 2.67 0.07 -0.34; Ga -2.45 -1.62 -0.08; O 2.12 0.58 -2.11; O -0.19 -0.05 -3.06; O -3.21 -0.05 0.40; O 1.34 -2.41 -2.02; Ga 1.48 -0.89 -3.02", "imaginary_wavenumber_cm⁻¹": 885}, "end": {"hydrogen_is": "a hydroxyl", "hydrogen": [{"nearest_O_Å": 0.98, "next_O_Å": 2.07, "between_those_O_Å": 2.78, "nearest_O's_metals": "Ga at 1.91 Å (4 O), Ga at 2.12 Å (5 O), Zn at 2.26 Å (4 O)", "Bader_charge_e": 0.59}]}, "end_over_the_start_eV": {"r²SCAN": 0.93, "HSE06": 0.96, "DD-PBE0": 1.0, "HISS": 1.1, "HSE06, relaxed": 0.96}, "barrier_eV": {"r²SCAN": 1.19, "HSE06": 1.23, "DD-PBE0": 1.26, "HISS": 1.34, "HSE06, relaxed": 1.23}, "barrier's_range_across_methods": {"eV": 0.15, "percent_of_their_mean": 12}, "zero-point_change_eV": -0.13, "rates": {"100 °C": {"prefactor_THz": 240.0, "log10_of_the_rate_per_second": {"r²SCAN": -1.7, "HSE06": -2.3, "DD-PBE0": -2.7, "HISS": -3.8, "HSE06, relaxed": -2.3}, "range_in_decades": 2.1, "H's_rate_over_D's": 4.4}, "250 °C": {"prefactor_THz": 70.0, "log10_of_the_rate_per_second": {"r²SCAN": 2.4, "HSE06": 2.0, "DD-PBE0": 1.7, "HISS": 0.9, "HSE06, relaxed": 2.0}, "range_in_decades": 1.5, "H's_rate_over_D's": 2.9}, "400 °C": {"prefactor_THz": 37.0, "log10_of_the_rate_per_second": {"r²SCAN": 4.7, "HSE06": 4.3, "DD-PBE0": 4.1, "HISS": 3.5, "HSE06, relaxed": 4.3}, "range_in_decades": 1.1, "H's_rate_over_D's": 2.3}}}, {"hop": "the proton moves to another O", "saddles_on_the_way": 1, "H_moves_Å": [1.85], "film's_change": {"furthest_move": "Ga by 1.06 Å", "move_over_0.5_Å": "1 Ga and 2 Zn", "bonds_broken": "1 Ga–O and 2 Zn–O", "bonds_made": "1 Ga–O and 1 Zn–O"}, "saddle": {"its_unstable_mode_moves_most": "H", "hydrogen": [{"nearest_O_Å": 1.188, "next_O_Å": 1.32, "between_those_O_Å": 2.5, "nearest_O's_metals": "Zn at 1.91 Å (3 O), Ga at 1.96 Å (4 O), Ga at 2.13 Å (5 O)", "Bader_charge_e": 0.64}], "atoms_within_3.5_Å_of_the_moving_H_xyz": "H 0.00 0.00 0.00; O -0.81 0.40 0.77; O 1.05 -0.40 -0.69; Zn 0.26 -0.22 2.24; Ga 1.45 1.01 -1.80; O -0.19 1.88 -1.89; Ga 2.09 -1.93 -0.43; Ga -2.68 -0.07 1.13; Ga -1.24 2.37 1.46; O 1.98 0.56 2.25; O 2.12 2.43 -0.82; O 0.72 3.01 1.27; Zn 2.53 1.96 1.03; O 0.89 -3.25 -0.12; Ga 0.40 3.32 -0.68", "imaginary_wavenumber_cm⁻¹": 951}, "end": {"hydrogen_is": "a hydroxyl", "hydrogen": [{"nearest_O_Å": 0.973, "next_O_Å": 2.25, "between_those_O_Å": 3.11, "nearest_O's_metals": "Ga at 1.89 Å (4 O), Ga at 1.92 Å (4 O)", "Bader_charge_e": 0.62}]}, "end_over_the_start_eV": {"r²SCAN": 0.75, "HSE06": 0.79, "DD-PBE0": 0.81, "HISS": 0.86, "HSE06, relaxed": 0.79}, "barrier_eV": {"r²SCAN": 1.3, "HSE06": 1.39, "DD-PBE0": 1.49, "HISS": 1.64, "HSE06, relaxed": 1.39}, "barrier's_range_across_methods": {"eV": 0.35, "percent_of_their_mean": 24}, "zero-point_change_eV": -0.19, "rates": {"100 °C": {"prefactor_THz": 39000.0, "log10_of_the_rate_per_second": {"r²SCAN": -1.0, "HSE06": -2.2, "DD-PBE0": -3.5, "HISS": -5.6, "HSE06, relaxed": -2.2}, "range_in_decades": 4.7, "H's_rate_over_D's": 4.8}, "250 °C": {"prefactor_THz": 8400.0, "log10_of_the_rate_per_second": {"r²SCAN": 3.4, "HSE06": 2.5, "DD-PBE0": 1.6, "HISS": 0.1, "HSE06, relaxed": 2.5}, "range_in_decades": 3.3, "H's_rate_over_D's": 3.0}, "400 °C": {"prefactor_THz": 4000.0, "log10_of_the_rate_per_second": {"r²SCAN": 5.9, "HSE06": 5.2, "DD-PBE0": 4.5, "HISS": 3.3, "HSE06, relaxed": 5.2}, "range_in_decades": 2.6, "H's_rate_over_D's": 2.3}}, "notes": ["Its prefactor is unusually large, as the modes are much softer at the saddle. The harmonic rate may be too high."]}, {"hop": "the proton moves to another O", "saddles_on_the_way": 2, "at_the_highest": "H turns on its O", "H_moves_Å": [3.34], "film's_change": {"furthest_move": "Ga by 0.94 Å", "move_over_0.5_Å": "1 Ga, 1 O and 1 Zn", "bonds_broken": "2 Ga–O and 1 Zn–O", "bonds_made": "1 Ga–O and 1 Zn–O"}, "saddle": {"its_unstable_mode_moves_most": "H", "hydrogen": [{"nearest_O_Å": 0.962, "next_O_Å": 2.35, "between_those_O_Å": 2.71, "nearest_O's_metals": "Ga at 1.88 Å (4 O), Ga at 1.90 Å (4 O)", "Bader_charge_e": 0.55}], "atoms_within_3.5_Å_of_the_moving_H_xyz": "H 0.00 0.00 0.00; O 0.00 -0.84 -0.46; Ga 0.89 1.32 1.59; Ga -1.49 -0.58 -1.59; Ga 1.70 -1.50 0.04; O 2.09 -0.04 1.06; O -1.00 1.06 1.95; O 0.65 2.39 0.12; O -0.93 0.96 -2.42; O -2.78 0.05 -0.35; Zn -0.82 2.55 -1.21; Ga -2.63 1.38 1.00; O -0.81 -1.77 2.62; O 2.76 -1.51 -1.45; O -2.04 -2.35 -1.54", "imaginary_wavenumber_cm⁻¹": 554}, "end": {"hydrogen_is": "a hydroxyl", "hydrogen": [{"nearest_O_Å": 0.972, "next_O_Å": 2.24, "between_those_O_Å": 2.64, "nearest_O's_metals": "Ga at 1.89 Å (4 O), Ga at 1.93 Å (4 O)", "Bader_charge_e": 0.6}]}, "end_over_the_start_eV": {"r²SCAN": 1.0, "HSE06": 1.03, "DD-PBE0": 1.04, "HISS": 1.09, "HSE06, relaxed": 1.02}, "barrier_eV": {"r²SCAN": 1.41, "HSE06": 1.44, "DD-PBE0": 1.47, "HISS": 1.52, "HSE06, relaxed": 1.44}, "barrier's_range_across_methods": {"eV": 0.11, "percent_of_their_mean": 8}, "zero-point_change_eV": -0.04, "rates": {"100 °C": {"prefactor_THz": 150.0, "log10_of_the_rate_per_second": {"r²SCAN": -4.9, "HSE06": -5.3, "DD-PBE0": -5.6, "HISS": -6.4, "HSE06, relaxed": -5.3}, "range_in_decades": 1.5, "H's_rate_over_D's": 1.3}, "250 °C": {"prefactor_THz": 150.0, "log10_of_the_rate_per_second": {"r²SCAN": 0.6, "HSE06": 0.3, "DD-PBE0": 0.1, "HISS": -0.5, "HSE06, relaxed": 0.3}, "range_in_decades": 1.1, "H's_rate_over_D's": 1.3}, "400 °C": {"prefactor_THz": 160.0, "log10_of_the_rate_per_second": {"r²SCAN": 3.6, "HSE06": 3.4, "DD-PBE0": 3.2, "HISS": 2.8, "HSE06, relaxed": 3.4}, "range_in_decades": 0.8, "H's_rate_over_D's": 1.3}}}]}, {"charge": "−1", "start": {"hydrogen_is": "H on metal", "hydrogen": [{"nearest_O_Å": 2.446, "its_metals": "Zn at 1.63 Å (3 O), Ga at 1.87 Å (4 O)", "Bader_charge_e": -0.46}]}, "search": "22 relaxations at neighbouring places, 16 NEBs and 15 saddles", "ionising": "It can give electrons to the conduction band, as it becomes a hydroxyl. In r²SCAN the lowest such way found has its top 1.48 eV over the start. That is only an upper bound, and has no rate, since the band lies well over its true edge at this k-point.", "hops": [{"hop": "H moves among the metals", "saddles_on_the_way": 1, "H_moves_Å": [3.83], "film's_change": {"furthest_move": "Zn by 0.83 Å", "move_over_0.5_Å": "2 Zn", "bonds_broken": "1 Zn–O", "bonds_made": "2 Zn–O"}, "saddle": {"its_unstable_mode_moves_most": "H", "hydrogen": [{"nearest_O_Å": 2.375, "its_metals": "Zn at 1.50 Å (2 O)", "Bader_charge_e": -0.29}], "atoms_within_3.5_Å_of_the_moving_H_xyz": "H 0.00 0.00 0.00; Zn 0.69 0.58 1.20; O -1.19 -1.07 -1.76; O -2.23 0.36 1.40; O 2.60 0.24 0.92; O -0.70 2.70 -0.37; O 0.14 -2.79 0.34; O 1.94 -1.52 -1.47; Ga -1.43 -2.44 -0.57; Ga 2.80 0.00 -0.85; Ga -1.84 2.10 1.01; Zn 0.46 -1.31 -2.74; O 0.89 1.79 2.60; Zn 1.20 2.82 -1.21; O 2.23 1.30 -2.06; Ga -2.52 0.10 -2.23", "imaginary_wavenumber_cm⁻¹": 85}, "end": {"hydrogen_is": "H on metal", "hydrogen": [{"nearest_O_Å": 2.447, "its_metals": "Zn at 1.66 Å (3 O), Zn at 1.83 Å (4 O)", "Bader_charge_e": -0.46}]}, "end_over_the_start_eV": {"r²SCAN": 0.29, "HSE06": 0.33, "DD-PBE0": 0.33, "HISS": 0.32, "HSE06, relaxed": 0.33}, "barrier_eV": {"r²SCAN": 0.91, "HSE06": 1.04, "DD-PBE0": 1.07, "HISS": 1.07, "HSE06, relaxed": 1.04}, "barrier's_range_across_methods": {"eV": 0.16, "percent_of_their_mean": 16}, "zero-point_change_eV": -0.04, "rates": {"100 °C": {"prefactor_THz": 60.0, "log10_of_the_rate_per_second": {"r²SCAN": 1.5, "HSE06": -0.3, "DD-PBE0": -0.7, "HISS": -0.7, "HSE06, relaxed": -0.2}, "range_in_decades": 2.2, "H's_rate_over_D's": 1.0}, "250 °C": {"prefactor_THz": 58.0, "log10_of_the_rate_per_second": {"r²SCAN": 5.0, "HSE06": 3.7, "DD-PBE0": 3.5, "HISS": 3.5, "HSE06, relaxed": 3.8}, "range_in_decades": 1.6, "H's_rate_over_D's": 1.0}, "400 °C": {"prefactor_THz": 58.0, "log10_of_the_rate_per_second": {"r²SCAN": 7.0, "HSE06": 6.0, "DD-PBE0": 5.8, "HISS": 5.8, "HSE06, relaxed": 6.0}, "range_in_decades": 1.2, "H's_rate_over_D's": 1.0}}}, {"hop": "H moves among the metals", "saddles_on_the_way": 1, "H_moves_Å": [3.6], "film's_change": {"furthest_move": "O by 1.41 Å", "move_over_0.5_Å": "2 O and 1 Zn", "bonds_broken": "3 Ga–O", "bonds_made": "2 Ga–O and 1 Zn–O"}, "saddle": {"its_unstable_mode_moves_most": "H", "hydrogen": [{"nearest_O_Å": 2.239, "its_metals": "Ga at 1.58 Å (4 O)", "Bader_charge_e": -0.42}], "atoms_within_3.5_Å_of_the_moving_H_xyz": "H 0.00 0.00 0.00; Ga 0.95 -1.23 -0.31; O -1.33 0.14 1.80; O 0.78 -0.59 -2.13; Ga -1.46 1.77 0.92; O 1.39 -1.22 1.66; Zn -2.29 -1.05 0.48; O -2.23 -0.08 -1.41; O -0.69 2.60 -0.62; Ga -0.89 -0.10 -2.65; Zn 1.19 2.59 -0.43; Ga 0.04 -0.77 2.86; O 2.85 -0.70 -0.52; O -1.33 -2.73 0.74; Ga 2.89 -0.21 1.29; O 0.91 -3.03 -0.89", "imaginary_wavenumber_cm⁻¹": 190}, "end": {"hydrogen_is": "H on metal", "hydrogen": [{"nearest_O_Å": 2.256, "its_metals": "Ga at 1.63 Å (3 O), Zn at 1.79 Å (4 O)", "Bader_charge_e": -0.45}]}, "end_over_the_start_eV": {"r²SCAN": 0.79, "HSE06": 0.85, "DD-PBE0": 0.93, "HISS": 1.01, "HSE06, relaxed": 0.85}, "barrier_eV": {"r²SCAN": 1.35, "HSE06": 1.37, "DD-PBE0": 1.4, "HISS": 1.41, "HSE06, relaxed": 1.38}, "barrier's_range_across_methods": {"eV": 0.06, "percent_of_their_mean": 4}, "zero-point_change_eV": -0.04, "rates": {"100 °C": {"prefactor_THz": 210.0, "log10_of_the_rate_per_second": {"r²SCAN": -3.9, "HSE06": -4.2, "DD-PBE0": -4.6, "HISS": -4.8, "HSE06, relaxed": -4.3}, "range_in_decades": 0.8, "H's_rate_over_D's": 1.2}, "250 °C": {"prefactor_THz": 200.0, "log10_of_the_rate_per_second": {"r²SCAN": 1.3, "HSE06": 1.1, "DD-PBE0": 0.8, "HISS": 0.7, "HSE06, relaxed": 1.0}, "range_in_decades": 0.6, "H's_rate_over_D's": 1.2}, "400 °C": {"prefactor_THz": 200.0, "log10_of_the_rate_per_second": {"r²SCAN": 4.2, "HSE06": 4.0, "DD-PBE0": 3.8, "HISS": 3.7, "HSE06, relaxed": 4.0}, "range_in_decades": 0.5, "H's_rate_over_D's": 1.2}}}]}], "note_on_the_runs": "A run of rough relaxations has up to four, with the time of all and the steps of the longest.", "run_times": ["rough r²SCAN relaxations of a search, in our DFT code, 11 runs (169 atoms): 208 to 1,226 s each on 4 vCPUs (AMD EPYC, Intel Xeon).", "rough r²SCAN bands, with their saddles and descents, in our DFT code, 48 runs (169 atoms): 170 to 9,424 s each on 4 vCPUs (AMD EPYC, Intel Xeon).", "a rough r²SCAN saddle and its descents, in our DFT code (169 atoms): 612 s on 4 vCPUs (AMD EPYC 9755).", "r²SCAN saddle search and single point, in our DFT code, 7 runs (169 atoms): 240 to 584 s each on 8 vCPUs (AMD EPYC, AMD EPYC 9755, Intel Xeon).", "single points in HSE06, DD-PBE0, HISS, with the search for lower states, in our DFT code, 7 runs (169 atoms): 38 to 54 s each on one H100.", "HSE06 saddle search and single point, in our DFT code, 4 runs (169 atoms): 27 to 30 s each on one H100.", "r²SCAN relaxation and single point, in our DFT code, 6 runs (169 atoms): 151 to 408 s each on 8 vCPUs (AMD EPYC, Intel Xeon).", "HSE06 relaxation and single point, in our DFT code, 4 runs (169 atoms): 22 to 36 s each on one H100.", "the whole cell's rough r²SCAN force constants, by finite differences, in our DFT code, 8 runs (169 atoms): 172 to 228 s each on one H100.", "HSE06 saddle search and single point, in our DFT code, 2 runs (169 atoms): 867 to 1,061 s each on 16 vCPUs (AMD EPYC).", "single points in HSE06, DD-PBE0, HISS, with the search for lower states, in our DFT code, 5 runs (169 atoms): 718 to 2,800 s each on 16 vCPUs (AMD EPYC, Intel Xeon).", "HSE06 relaxation and single point, in our DFT code, 2 runs (169 atoms): 594 to 597 s each on 16 vCPUs (AMD EPYC, Intel Xeon)."]}